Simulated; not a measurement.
{"formula": "HfSiSe0.5S0.5", "space_group": "P4/nmm", "property": "random alloy", "of": {"alloy": "HfSiSe1-xSx", "x": 0.5}, "method": {"name": "r²SCAN+rVV10 on a special quasirandom cell of 60 atoms, at 0 K and without the entropy of mixing", "program": "The DFT code, and icet 4.0 for the arrangement", "known_error": "We have no test on such alloys, and in our tests on eight alloys of two metals, the mixing energy missed the measured or fitted one by 17 meV per atom on average, and by 48 in Cu–Au."}, "notes": ["Neither end member was found to have moments, and the cell was calculated without spin."], "structure": {"origin_choice": 2, "cell": {"a": 3.555, "c": 8.189}, "sites": [["Hf", "2c", 0.25, 0.25, 0.2599], ["Si", "2a", 0.75, 0.25, 0], [{"Se": 0.5, "S": 0.5}, "2c", 0.25, 0.25, 0.623]], "relaxed_in": "r²SCAN+rVV10", "starting_structure": "one between the relaxed HfSiSe and HfSiS, both begun in the structure of HfSiSe, which is a measured one from the Crystallography Open Database"}, "values": {"mixing_energy_meV_per_atom": 9.5, "interaction_parameter_eV_per_shared_site": 0.115, "formation_energy_eV_per_atom": -1.207, "density_g_per_cm3": 8.41, "volume_Å3_per_atom": 17.25, "volume_above_vegards_law_percent": 0.1}, "ground_state": {"method": "r²SCAN+rVV10", "program": "dft", "energy_above_hull_meV_per_atom": 10}, "notes_on_the_results": {"notes": ["The mixing energy takes the end members on the cell's own k-points, and would be 9.2 meV per atom with them on their usual meshes. In our tests on small cells of metals, the k-points left errors of up to 4 meV per atom in the mixing energy.", "The structure is the supercell's average, in HfSiSe's symmetry, and the atoms lie up to 0.07 Å from its sites. A learned potential took the relaxation's first steps, and DFT finished it.", "The formation energy is relative to hcp Hf, diamond Si, orthorhombic S₈ and trigonal Se."]}, "run_times": {"this_property": ["r²SCAN+rVV10 single point, 13 runs (6 atoms): from 5 s (100 k-points, spin-polarised) to 17 s (1,250 k-points) on 4 vCPUs, summing to 2.1 min.", "r²SCAN+rVV10 single point (60 atoms, 5×5×5 k-mesh): 6.0 min on 16 vCPUs (AMD EPYC).", "r²SCAN+rVV10 relaxation, 3 runs (6 atoms): from 8 s (192 k-points, 6 steps) to 20 s (784 k-points, 7 steps) on 4 vCPUs, summing to 43 s.", "r²SCAN+rVV10 relaxation, 2 runs: 9 s (6 atoms, 864 k-points, 4 steps) and 3.5 min (60 atoms, 48 k-points, 5 steps) on 16 vCPUs (AMD EPYC).", "r²SCAN+rVV10 single point with band energies (6 atoms, 384 k-points, bands at 205 k-points): 3 s on one H100 GPU.", "r²SCAN+rVV10 single point with band energies, 6 runs (6 atoms): from 4 s (384 k-points, bands at 17 k-points) to 60 s (384 k-points, bands at 615 k-points) on 4 vCPUs, summing to 1.7 min.", "r²SCAN+rVV10 single point with band energies (6 atoms, 432 k-points, bands at 656 k-points): 9 s on 16 vCPUs (AMD EPYC).", "r²SCAN+rVV10 single point with density of states (6 atoms, 216 k-points, 1,728-point k-mesh for the density of states): 16 s on 4 vCPUs (Intel Xeon 6975P-C).", "r²SCAN+rVV10+SOC single point with density of states (6 atoms, 216 k-points, 1,728-point k-mesh for the density of states): 1.9 min on 4 vCPUs (AMD EPYC 9R45).", "r²SCAN+rVV10+SOC single point with band energies (6 atoms, 216 k-points, bands at 12 k-points): 21 s on 4 vCPUs (Intel Xeon 6975P-C).", "The learned potential PET-MAD, first guess at the structure, which DFT may not use (6 atoms): 11 s on 4 vCPUs (Intel Xeon).", "The learned potential PET-MAD, relaxations of the shaken end members, with the choice of their supercell, 2 runs: 27 s (60 atoms) and 46 s (120 atoms) on 4 vCPUs (AMD EPYC).", "HSE06 single point with band energies, 2 runs (6 atoms, bands at 7 k-points): 14 s (144 k-points) and 15 s (128 k-points) on 16 vCPUs (AMD EPYC).", "icet and the learned potential PET-MAD, search for a special quasirandom structure, and its relaxation to start DFT from (60 atoms): 50 s on 4 vCPUs (AMD EPYC).", "Together these used 3.4 vCPU-hours and 3 s of an H100.", "Of these, the runs added for a random alloy's supercell (methods run: r²SCAN+rVV10, a learned potential, HSE06) used 3.2 vCPU-hours and 3 s of an H100.", "A calculation may also rest on runs that weren't added for it.", "Its runs, timed or not, include those on its pure end members."]}}